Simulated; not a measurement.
{"material": "amorphous AlN on monolayer WSe₂", "family": "amorphous insulators on monolayer channels", "design": {"channel": "WSe2", "host": "Al", "guest": null, "share": 0.4, "nitrogen": 1}, "what": "one periodic stack of amorphous AlN and monolayer WSe₂, with two interfaces", "formula": "Al85W12H8N87OSe24", "method": "A stack is periodic, with one perfect trigonal prismatic sheet of 12 formula units between the two faces of a film of the insulator. The film was melted and quenched alone by the learned potential PET-MAD, with every mass set to 25 u, and four hydrogens on each face, which extra anions balance (two H₂O in an oxide). Restraints kept it within 21 Å, the anions apart, and each hydrogen on an anion near its face. That potential, with D3's dispersion, laid the sheet on the film and set the stack's height. Then r²SCAN+rVV10 relaxed its atoms for up to about eight steps at Γ, and r²SCAN at one other k-point lined up the sheet and the film's middle by the potentials at their atoms. The insulator's edges are medians over 6 cells of the glass alone, which PET-MAD quenched and r²SCAN relaxed. They are from PBE0 with 1/ε∞ of exact exchange, in one snapshot of PET-MAD's zero-point and 300 K vibrations. The sheet is cut from the 2H crystal, as r²SCAN+rVV10 relaxes that. Its edges are the free sheet's in HSE06, each moved as spin–orbit coupling moves r²SCAN's. The code is our DFT code, but for the crystal, the spin–orbit shifts and the glass's ε∞, which are VASP's.", "check_against_measurements": {"summary": "This method failed its check, against 20 barriers for holes by photoemission on MoS₂ and WS₂ of one or more layers. A change of insulator was 1.31 eV off (root mean square), where 0.5 was allowed and predicting no change gives 1.28. The values were 1.0 eV off, and the worst, one each of TiO₂ and ZnO, 2.5 eV. Three changes of channel on silica were 0.95 eV off, against 0.57. Six conduction edges by internal photoemission were from 0.4 eV too low to 1.4 eV too high. These figures are from before hydrogen was tethered to the anions in the melt. The channel's gap, which the barrier for electrons subtracts, is unchecked, as are the density, the permittivity and the bonds.", "properties": {}}, "caveats": ["The barriers rest on the dipoles of the film's faces, which the potential and the assumed amount of hydrogen set, and the standard errors leave that out. The potential feels no long-range field, and nothing keeps a film unpolarised. So a stack's barriers are for the film's middle, between faces whose own can differ by 2 eV. An insulator that is grown on a sheet may meet it quite differently, and its screening of the sheet's gap isn't included.", "A stack has a gap if r²SCAN gives it over 0.3 eV at its one k-point. The others are averaged in, and the mean is unsound if they are the majority.", "By our own rule, a cell is partly crystallised if its cations' strongest Bragg peak is over half a perfect crystal's. Glassy ones have 0.15 to 0.4 of it, and some lie between.", "The hybrid's gaps of these glasses can miss those of real films by about 2 eV either way. Silica's is 9.9 eV against a measured 8.9 (Afanas'ev and Stesmans, 2000).", "The quick quench leaves defects in some films, such as molecules of water, or silicon with under four anions."], "this_stack": {"electron_barrier_ev": 1.224, "hole_barrier_ev": 0.651, "r2scan_gap_at_one_k_point_ev": 1.08}, "mean_of_all_stacks": {"electron_barrier_ev": 0.89, "hole_barrier_ev": 0.985, "percent_with_a_gap": 100.0}, "partly_crystallised": false, "strongest_bragg_peak_of_the_cations": 0.314, "closest_pair_across_without_hydrogen": {"atoms": "Se–Al", "angstrom": 2.83}, "hydrogens_on_no_anion": 0, "oxygens_with_two_or_more_hydrogens": 0, "quench_ps": 14.7, "structure_from_learned_potential": {"lattice_angstrom": [[11.424, 0.0, 0.0], [-5.712, 9.894, 0.0], [0.0, 0.0, 26.679]], "sites_fractional": [["W", 0.184, 0.6785, 0.0578], ["Se", 0.8496, 0.3428, 0.9968], ["Se", 0.8501, 0.3455, 0.1217], ["W", 0.3499, 0.0115, 0.0587], ["Se", 0.0163, 0.6776, 0.9955], ["Se", 0.0149, 0.6776, 0.1185], ["W", 0.1825, 0.1764, 0.0604], ["Se", 0.8487, 0.8453, 0.996], ["Se", 0.8493, 0.8439, 0.1211], ["W", 0.3504, 0.5117, 0.0598], ["Se", 0.0171, 0.1762, 0.998], ["Se", 0.0149, 0.1773, 0.1222], ["W", 0.5167, 0.845, 0.0589], ["Se", 0.1842, 0.5101, 0.9971], ["Se", 0.1831, 0.5127, 0.1209], ["W", 0.5163, 0.3435, 0.0596], ["Se", 0.1837, 0.0126, 0.9964], ["Se", 0.1822, 0.0087, 0.1216], ["W", 0.6828, 0.6786, 0.0586], ["Se", 0.349, 0.3425, 0.9984], ["Se", 0.3499, 0.3451, 0.1224], ["W", 0.8486, 0.0106, 0.0594], ["Se", 0.5153, 0.6772, 0.9966], ["Se", 0.5176, 0.679, 0.1214], ["W", 0.6833, 0.1779, 0.0594], ["Se", 0.3508, 0.8456, 0.9959], ["Se", 0.3493, 0.8442, 0.1209], ["W", 0.8493, 0.5097, 0.058], ["Se", 0.5183, 0.1793, 0.9967], ["Se", 0.5161, 0.1769, 0.1221], ["W", 0.0158, 0.8455, 0.0579], ["Se", 0.6815, 0.5106, 0.9966], ["Se", 0.6846, 0.5113, 0.12], ["W", 0.0164, 0.3442, 0.0596], ["Se", 0.6835, 0.0118, 0.9966], ["Se", 0.6823, 0.011, 0.1217], ["N", 0.012, 0.1259, 0.5316], ["N", 0.7827, 0.6172, 0.3971], ["Al", 0.8099, 0.7282, 0.7751], ["Al", 0.6925, 0.5435, 0.7031], ["Al", 0.7193, 0.7106, 0.3538], ["Al", 0.5702, 0.2467, 0.3469], ["N", 0.94, 0.3318, 0.7012], ["N", 0.1376, 0.6053, 0.3127], ["Al", 0.5737, 0.9603, 0.5136], ["N", 0.5271, 0.8814, 0.4042], ["Al", 0.0231, 0.2454, 0.2803], ["N", 0.0669, 0.0787, 0.7786], ["N", 0.3812, 0.3154, 0.7819], ["Al", 0.5076, 0.4996, 0.7717], ["N", 0.2935, 0.9983, 0.6098], ["Al", 0.5815, 0.8009, 0.772], ["N", 0.4082, 0.6306, 0.2492], ["Al", 0.3032, 0.0022, 0.695], ["Al", 0.3359, 0.6323, 0.5328], ["Al", 0.8636, 0.2809, 0.8572], ["N", 0.2054, 0.2533, 0.6986], ["N", 0.7432, 0.4021, 0.4886], ["N", 0.7296, 0.4148, 0.68], ["N", 0.3621, 0.3066, 0.603], ["Al", 0.5703, 0.7985, 0.5912], ["Al", 0.2987, 0.7009, 0.2604], ["Al", 0.0523, 0.701, 0.2829], ["Al", 0.6628, 0.2866, 0.4336], ["Al", 0.4569, 0.6307, 0.6896], ["N", 0.5472, 0.1084, 0.4739], ["N", 0.5164, 0.7668, 0.5232], ["N", 0.8454, 0.1696, 0.7984], ["N", 0.7578, 0.8537, 0.7976], ["Al", 0.0532, 0.6424, 0.5762], ["Al", 0.3458, 0.2299, 0.4236], ["N", 0.9974, 0.7872, 0.5822], ["Al", 0.0775, 0.9503, 0.2715], ["N", 0.9021, 0.4483, 0.8052], ["N", 0.5962, 0.2411, 0.5865], ["N", 0.2924, 0.4466, 0.5184], ["Al", 0.916, 0.4643, 0.677], ["Al", 0.1184, 0.9506, 0.7755], ["Al", 0.4273, 0.7013, 0.4258], ["Al", 0.5353, 0.9388, 0.7049], ["Al", 0.8603, 0.7799, 0.4336], ["N", 0.6868, 0.544, 0.7754], ["Al", 0.0798, 0.0703, 0.4769], ["Al", 0.3235, 0.978, 0.3091], ["N", 0.8883, 0.32, 0.2773], ["N", 0.6864, 0.1774, 0.8731], ["Al", 0.5508, 0.9631, 0.3391], ["Al", 0.1241, 0.2364, 0.3945], ["N", 0.2149, 0.1153, 0.3767], ["N", 0.6812, 0.5462, 0.5876], ["Al", 0.3841, 0.306, 0.7041], ["N", 0.5438, 0.628, 0.4411], ["Al", 0.5759, 0.6758, 0.2698], ["N", 0.3109, 0.373, 0.4088], ["Al", 0.9847, 0.7627, 0.7062], ["N", 0.5543, 0.5592, 0.3374], ["N", 0.5319, 0.9351, 0.7801], ["Al", 0.5928, 0.5035, 0.403], ["O", 0.2918, 0.6675, 0.4718], ["N", 0.73, 0.9815, 0.482], ["N", 0.4693, 0.0668, 0.3567], ["N", 0.2718, 0.5749, 0.6949], ["N", 0.1451, 0.3877, 0.7914], ["Al", 0.1912, 0.2607, 0.7676], ["Al", 0.6494, 0.1139, 0.6114], ["N", 0.3989, 0.1642, 0.8652], ["Al", 0.5287, 0.4251, 0.2863], ["Al", 0.8715, 0.5277, 0.3732], ["N", 0.0244, 0.0787, 0.293], ["Al", 0.2151, 0.6971, 0.705], ["N", 0.5937, 0.3125, 0.2846], ["N", 0.4376, 0.186, 0.6867], ["N", 0.987, 0.129, 0.4332], ["N", 0.5306, 0.946, 0.5858], ["Al", 0.8984, 0.1455, 0.487], ["Al", 0.836, 0.1608, 0.6799], ["N", 0.254, 0.8419, 0.4106], ["N", 0.5914, 0.8115, 0.6992], ["Al", 0.0541, 0.4757, 0.2558], ["Al", 0.439, 0.9829, 0.4211], ["N", 0.2185, 0.6916, 0.7795], ["N", 0.3384, 0.3585, 0.2945], ["Al", 0.4206, 0.179, 0.6166], ["N", 0.1254, 0.373, 0.6015], ["N", 0.9572, 0.3295, 0.5121], ["N", 0.7604, 0.8594, 0.6038], ["Al", 0.1152, 0.3263, 0.5315], ["N", 0.2637, 0.1673, 0.4858], ["N", 0.7978, 0.865, 0.3907], ["N", 0.7546, 0.7968, 0.2914], ["Al", 0.0561, 0.0713, 0.6965], ["Al", 0.9606, 0.3383, 0.7675], ["N", 0.0377, 0.8879, 0.4531], ["N", 0.3882, 0.8551, 0.2996], ["Al", 0.8867, 0.0402, 0.7762], ["N", 0.4456, 0.6195, 0.6148], ["Al", 0.5674, 0.2275, 0.8888], ["Al", 0.0269, 0.6255, 0.7816], ["N", 0.0348, 0.6427, 0.506], ["Al", 0.7746, 0.3885, 0.2834], ["N", 0.9876, 0.769, 0.7822], ["Al", 0.153, 0.6863, 0.4513], ["Al", 0.1825, 0.2593, 0.6297], ["Al", 0.8099, 0.6781, 0.261], ["Al", 0.6846, 0.5234, 0.5145], ["Al", 0.9454, 0.3337, 0.5867], ["Al", 0.9302, 0.4619, 0.4817], ["N", 0.6042, 0.236, 0.7778], ["Al", 0.8089, 0.7338, 0.5821], ["Al", 0.3496, 0.8714, 0.6103], ["N", 0.0309, 0.6321, 0.7033], ["Al", 0.6154, 0.2414, 0.7079], ["Al", 0.1488, 0.9266, 0.3922], ["N", 0.7482, 0.0539, 0.3435], ["Al", 0.4213, 0.333, 0.8602], ["Al", 0.368, 0.4842, 0.3529], ["Al", 0.1164, 0.4914, 0.3675], ["Al", 0.2496, 0.546, 0.6263], ["N", 0.2685, 0.0722, 0.2659], ["Al", 0.2764, 0.7436, 0.3535], ["N", 0.3532, 0.8684, 0.6855], ["N", 0.53, 0.3178, 0.403], ["Al", 0.3402, 0.3005, 0.5334], ["N", 0.9799, 0.7934, 0.2356], ["Al", 0.8542, 0.2452, 0.3441], ["Al", 0.2703, 0.5587, 0.7662], ["Al", 0.6566, 0.1134, 0.8062], ["N", 0.8308, 0.1572, 0.6072], ["Al", 0.7169, 0.4115, 0.8066], ["Al", 0.725, 0.9702, 0.4111], ["N", 0.0584, 0.0745, 0.625], ["Al", 0.2981, 0.4489, 0.2467], ["Al", 0.4024, 0.4672, 0.4665], ["N", 0.9173, 0.4759, 0.6041], ["Al", 0.9935, 0.7792, 0.5107], ["N", 0.7899, 0.7195, 0.5036], ["N", 0.1135, 0.9369, 0.6936], ["N", 0.1251, 0.3725, 0.2344], ["N", 0.2978, 0.9967, 0.7711], ["N", 0.0152, 0.5347, 0.4134], ["N", 0.1354, 0.6536, 0.2261], ["Al", 0.909, 0.0488, 0.589], ["Al", 0.2295, 0.1768, 0.3112], ["Al", 0.6563, 0.7743, 0.4883], ["Al", 0.7296, 0.4195, 0.6098], ["Al", 0.5719, 0.2562, 0.5179], ["N", 0.7602, 0.3245, 0.3725], ["Al", 0.851, 0.9668, 0.3263], ["Al", 0.3476, 0.8708, 0.7835], ["N", 0.0178, 0.3444, 0.8927], ["N", 0.5075, 0.3941, 0.5029], ["N", 0.6294, 0.5636, 0.2382], ["N", 0.3292, 0.4157, 0.8804], ["N", 0.3094, 0.6034, 0.3743], ["N", 0.8732, 0.0286, 0.7052], ["Al", 0.5019, 0.4914, 0.6149], ["Al", 0.1153, 0.9501, 0.6173], ["N", 0.5095, 0.4906, 0.6906], ["N", 0.6488, 0.1095, 0.6821], ["N", 0.1248, 0.8634, 0.3238], ["N", 0.81, 0.731, 0.6993], ["Al", 0.7633, 0.8589, 0.6766], ["Al", 0.1676, 0.3865, 0.8596], ["N", 0.6194, 0.4076, 0.8696], ["N", 0.2368, 0.6826, 0.5877], ["N", 0.8687, 0.5723, 0.2999], ["Al", 0.419, 0.1647, 0.7968], ["N", 0.4529, 0.6217, 0.7748], ["N", 0.0479, 0.3098, 0.3497], ["H", 0.6136, 0.5378, 0.2014], ["H", 0.1297, 0.6746, 0.1896], ["H", 0.325, 0.1288, 0.2366], ["H", 0.998, 0.7909, 0.1985], ["H", 0.0124, 0.3213, 0.9294], ["H", 0.7552, 0.8538, 0.836], ["H", 0.6766, 0.4954, 0.8887], ["H", 0.357, 0.4603, 0.9145]]}, "structure_after_r2scan": {"lattice_angstrom": [[11.424, 0.0, 0.0], [-5.712, 9.894, 0.0], [0.0, 0.0, 26.679]], "sites_fractional": [["W", 0.2103, 0.6972, 0.0557], ["Se", 0.8745, 0.3623, 0.9945], ["Se", 0.8764, 0.3646, 0.1199], ["W", 0.3743, 0.0294, 0.0566], ["Se", 0.0423, 0.6972, 0.9931], ["Se", 0.0413, 0.6979, 0.1161], ["W", 0.2094, 0.1959, 0.0583], ["Se", 0.8744, 0.8646, 0.9935], ["Se", 0.8755, 0.8641, 0.1191], ["W", 0.3758, 0.5307, 0.0577], ["Se", 0.044, 0.1954, 0.9956], ["Se", 0.0412, 0.1966, 0.1202], ["W", 0.5429, 0.8647, 0.0567], ["Se", 0.21, 0.5293, 0.9941], ["Se", 0.2089, 0.5315, 0.1195], ["W", 0.5433, 0.3644, 0.0579], ["Se", 0.2097, 0.0324, 0.9936], ["Se", 0.208, 0.0279, 0.1199], ["W", 0.7093, 0.6977, 0.0566], ["Se", 0.3761, 0.3623, 0.9963], ["Se", 0.3762, 0.3644, 0.1211], ["W", 0.8745, 0.0301, 0.0571], ["Se", 0.5416, 0.6967, 0.9943], ["Se", 0.5437, 0.6985, 0.1196], ["W", 0.7098, 0.1967, 0.0573], ["Se", 0.3768, 0.8646, 0.9935], ["Se", 0.375, 0.863, 0.1192], ["W", 0.8751, 0.529, 0.0558], ["Se", 0.5434, 0.1983, 0.9949], ["Se", 0.5418, 0.1956, 0.1197], ["W", 0.0422, 0.8658, 0.0556], ["Se", 0.708, 0.5303, 0.9942], ["Se", 0.7122, 0.5318, 0.1188], ["W", 0.0428, 0.3639, 0.0572], ["Se", 0.7094, 0.0311, 0.9939], ["Se", 0.7087, 0.0301, 0.1201], ["N", 0.0069, 0.121, 0.5324], ["N", 0.7773, 0.6136, 0.3976], ["Al", 0.8042, 0.7239, 0.7757], ["Al", 0.6875, 0.5392, 0.7038], ["Al", 0.7192, 0.7064, 0.3527], ["Al", 0.5651, 0.2426, 0.3474], ["N", 0.9342, 0.3276, 0.7017], ["N", 0.132, 0.6008, 0.3125], ["Al", 0.5693, 0.9563, 0.5143], ["N", 0.5228, 0.8783, 0.4041], ["Al", 0.0185, 0.2421, 0.2802], ["N", 0.0612, 0.0743, 0.7789], ["N", 0.3763, 0.3106, 0.7829], ["Al", 0.5026, 0.4951, 0.7719], ["N", 0.2869, 0.993, 0.6113], ["Al", 0.5765, 0.7969, 0.7731], ["N", 0.4038, 0.6267, 0.2488], ["Al", 0.2976, 0.997, 0.6951], ["Al", 0.3292, 0.6294, 0.5324], ["Al", 0.8605, 0.2844, 0.8572], ["N", 0.2008, 0.2492, 0.6993], ["N", 0.7378, 0.3981, 0.489], ["N", 0.724, 0.4102, 0.6806], ["N", 0.3563, 0.302, 0.6031], ["Al", 0.5645, 0.7939, 0.592], ["Al", 0.2947, 0.6974, 0.2607], ["Al", 0.0473, 0.6972, 0.2831], ["Al", 0.6569, 0.2832, 0.434], ["Al", 0.4518, 0.6264, 0.691], ["N", 0.5425, 0.1045, 0.4741], ["N", 0.5108, 0.7628, 0.5242], ["N", 0.8405, 0.1664, 0.7997], ["N", 0.7525, 0.8494, 0.7986], ["Al", 0.0481, 0.6385, 0.5764], ["Al", 0.3408, 0.2274, 0.4235], ["N", 0.9911, 0.7823, 0.5828], ["Al", 0.0717, 0.9461, 0.2712], ["N", 0.8965, 0.4432, 0.8066], ["N", 0.5902, 0.2365, 0.5872], ["N", 0.2871, 0.444, 0.5191], ["Al", 0.9106, 0.4602, 0.6775], ["Al", 0.1129, 0.9461, 0.7751], ["Al", 0.4226, 0.6983, 0.4254], ["Al", 0.5294, 0.9342, 0.706], ["Al", 0.8542, 0.7768, 0.4339], ["N", 0.6818, 0.5395, 0.7756], ["Al", 0.0747, 0.0663, 0.4775], ["Al", 0.3187, 0.9746, 0.3091], ["N", 0.8851, 0.3182, 0.2778], ["N", 0.6838, 0.1771, 0.8745], ["Al", 0.5458, 0.9597, 0.3392], ["Al", 0.1188, 0.2318, 0.3948], ["N", 0.2086, 0.1126, 0.3768], ["N", 0.6754, 0.5424, 0.5883], ["Al", 0.3786, 0.301, 0.7052], ["N", 0.5374, 0.6243, 0.4418], ["Al", 0.5702, 0.6696, 0.2707], ["N", 0.3055, 0.3702, 0.4094], ["Al", 0.9788, 0.758, 0.7075], ["N", 0.5503, 0.5575, 0.3372], ["N", 0.5263, 0.931, 0.7814], ["Al", 0.5872, 0.5014, 0.4033], ["O", 0.2875, 0.6662, 0.4715], ["N", 0.7246, 0.9757, 0.482], ["N", 0.4638, 0.0628, 0.3568], ["N", 0.2665, 0.5707, 0.6956], ["N", 0.1397, 0.3833, 0.7916], ["Al", 0.186, 0.2559, 0.7684], ["Al", 0.6432, 0.1094, 0.6123], ["N", 0.3941, 0.1601, 0.8663], ["Al", 0.5236, 0.4209, 0.2868], ["Al", 0.8657, 0.5237, 0.374], ["N", 0.0187, 0.075, 0.2922], ["Al", 0.2098, 0.6926, 0.7061], ["N", 0.5891, 0.3082, 0.285], ["N", 0.4317, 0.1813, 0.6873], ["N", 0.9815, 0.1255, 0.4335], ["N", 0.5249, 0.9418, 0.5863], ["Al", 0.8932, 0.1404, 0.4876], ["Al", 0.8297, 0.1562, 0.6806], ["N", 0.2481, 0.8385, 0.4104], ["N", 0.586, 0.8074, 0.7005], ["Al", 0.0503, 0.473, 0.2559], ["Al", 0.4335, 0.9786, 0.4213], ["N", 0.2135, 0.6871, 0.7805], ["N", 0.3331, 0.3553, 0.295], ["Al", 0.4144, 0.1745, 0.6171], ["N", 0.1205, 0.3688, 0.6022], ["N", 0.9523, 0.3248, 0.513], ["N", 0.7546, 0.8555, 0.6046], ["Al", 0.1099, 0.3217, 0.5326], ["N", 0.2592, 0.1636, 0.4857], ["N", 0.7942, 0.8611, 0.3897], ["N", 0.7506, 0.792, 0.2905], ["Al", 0.0502, 0.0674, 0.6976], ["Al", 0.9551, 0.3331, 0.7679], ["N", 0.0317, 0.8839, 0.4536], ["N", 0.3833, 0.8514, 0.2998], ["Al", 0.8809, 0.0361, 0.7773], ["N", 0.4415, 0.616, 0.6165], ["Al", 0.5634, 0.226, 0.8893], ["Al", 0.0214, 0.6208, 0.7822], ["N", 0.0293, 0.6395, 0.5062], ["Al", 0.7702, 0.3851, 0.2844], ["N", 0.9819, 0.7643, 0.7828], ["Al", 0.1473, 0.6833, 0.4514], ["Al", 0.1775, 0.2546, 0.6302], ["Al", 0.8047, 0.6736, 0.2595], ["Al", 0.6787, 0.519, 0.5152], ["Al", 0.94, 0.3294, 0.5875], ["Al", 0.9249, 0.4571, 0.4825], ["N", 0.5987, 0.2312, 0.7788], ["Al", 0.8028, 0.7298, 0.5827], ["Al", 0.3445, 0.8668, 0.6112], ["N", 0.0254, 0.6275, 0.7048], ["Al", 0.6095, 0.2365, 0.7087], ["Al", 0.1427, 0.9237, 0.3924], ["N", 0.7422, 0.0493, 0.3431], ["Al", 0.4154, 0.329, 0.86], ["Al", 0.3634, 0.4806, 0.3533], ["Al", 0.1115, 0.4876, 0.3677], ["Al", 0.2452, 0.5421, 0.6268], ["N", 0.263, 0.068, 0.2657], ["Al", 0.2706, 0.7394, 0.3534], ["N", 0.3476, 0.8633, 0.6861], ["N", 0.5253, 0.3155, 0.4028], ["Al", 0.3356, 0.2965, 0.5336], ["N", 0.9756, 0.789, 0.2348], ["Al", 0.8496, 0.2407, 0.3446], ["Al", 0.2651, 0.5542, 0.7668], ["Al", 0.6525, 0.1099, 0.8076], ["N", 0.8245, 0.1528, 0.6079], ["Al", 0.7112, 0.4074, 0.807], ["Al", 0.7204, 0.9653, 0.4111], ["N", 0.0526, 0.0701, 0.6264], ["Al", 0.2924, 0.4454, 0.2472], ["Al", 0.3964, 0.4639, 0.4671], ["N", 0.9119, 0.4721, 0.6046], ["Al", 0.9863, 0.7747, 0.5112], ["N", 0.7838, 0.7153, 0.5043], ["N", 0.1078, 0.9325, 0.6951], ["N", 0.12, 0.3687, 0.2335], ["N", 0.2925, 0.9922, 0.7717], ["N", 0.0103, 0.5307, 0.4138], ["N", 0.1322, 0.6507, 0.2261], ["Al", 0.9037, 0.045, 0.59], ["Al", 0.2229, 0.1725, 0.3111], ["Al", 0.6493, 0.769, 0.4891], ["Al", 0.724, 0.4152, 0.6103], ["Al", 0.5664, 0.2515, 0.5186], ["N", 0.7553, 0.3206, 0.373], ["Al", 0.8449, 0.9624, 0.3258], ["Al", 0.3421, 0.8666, 0.7843], ["N", 0.0151, 0.3474, 0.893], ["N", 0.5025, 0.3902, 0.5029], ["N", 0.6238, 0.5583, 0.2377], ["N", 0.3248, 0.4134, 0.8805], ["N", 0.3052, 0.6004, 0.3738], ["N", 0.8675, 0.0248, 0.7062], ["Al", 0.496, 0.4867, 0.6158], ["Al", 0.1082, 0.9451, 0.6187], ["N", 0.5039, 0.4855, 0.6918], ["N", 0.6426, 0.1046, 0.6829], ["N", 0.1193, 0.8602, 0.3238], ["N", 0.8044, 0.7268, 0.7004], ["Al", 0.7578, 0.8552, 0.6774], ["Al", 0.1632, 0.3848, 0.8598], ["N", 0.6129, 0.4049, 0.8697], ["N", 0.232, 0.6785, 0.5876], ["N", 0.8627, 0.5697, 0.3001], ["Al", 0.4137, 0.1596, 0.7976], ["N", 0.4477, 0.6172, 0.775], ["N", 0.0447, 0.3065, 0.3495], ["H", 0.6025, 0.5294, 0.2015], ["H", 0.1279, 0.673, 0.1898], ["H", 0.3199, 0.1255, 0.2366], ["H", 0.9993, 0.7893, 0.1982], ["H", 0.0088, 0.3197, 0.9292], ["H", 0.7498, 0.8481, 0.8369], ["H", 0.6709, 0.4939, 0.8879], ["H", 0.3565, 0.4641, 0.9134]]}, "definitions": "The barrier for holes is the channel's valence edge less the insulator's, and that for electrons is the insulator's conduction edge less the channel's. By our own rule, the glass's valence edge passes over one filled level for every 20 anions, which in oxides usually puts it 0.2 to 0.7 eV under the highest, and with nitrogen can put it further. Its conduction edge passes over up to as many empty levels that are spread over fewer than ten atoms.", "run_times": ["r²SCAN and HSE06 on the channel in our DFT code, 2 runs (3 to 12 atoms): 24 to 45 s each on 16 vCPUs (AMD EPYC, Intel Xeon).", "melt, quench and vibrations of the glass with PET-MAD, 6 runs (142 atoms): 3,089 to 3,964 s each on 4 vCPUs (AMD EPYC).", "r²SCAN relaxation of the glass in our DFT code, 6 runs (142 atoms): 77 to 174 s each on 16 vCPUs (AMD EPYC, Intel Xeon).", "levels of the glass in our DFT code, once with HSE06 and twice with dielectric-dependent PBE0, 6 runs (142 atoms): 147 to 551 s each on 16 vCPUs (AMD EPYC, Intel Xeon).", "melt and quench of the film with PET-MAD, 16 runs (181 atoms): 1,094 to 1,761 s each on 4 vCPUs (Intel Xeon).", "relaxation of the sheet on the film with PET-MAD and D3, 16 runs (217 atoms): 174 to 1,073 s each on 4 vCPUs (AMD EPYC, Intel Xeon).", "r²SCAN+rVV10 relaxation of the stack in our DFT code, 16 runs (217 atoms): 68 to 181 s each on 16 vCPUs (AMD EPYC, Intel Xeon)."]}